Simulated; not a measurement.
{"film": "amorphous In–Ga–Zn oxide (In:Ga:Zn = 3:2:1)", "defect": "one added H", "method": "Plane-wave PAW DFT in VASP 6.6.1, with the potentials In_d, Ga_d_GW, Zn, O and H, at 450 eV, in a periodic amorphous cell of about 72 metal atoms, made self-consistent at the one k-point (¼, ¼, ¼). Each run begins with a rough one in PBEsol, which in a charged cell gives a BRMIX warning, as it starts from neutral atoms. Every run is a single point at a structure that r²SCAN relaxed in our DFT code, in a cell that a learned potential had quenched. A defect's structure is a minimum from a search about one site. It needn't be the lowest there, nor its charge the stable one. The cell has one defect for about 100 O, and a uniform background cancels any charge. Its O are matched to the perfect film's by the least movement, which also names any vacant site, and a distance from the defect is from the nearest of that site and its H. r²SCAN and LAK are meta-GGAs, and HSE06 is a screened hybrid. A quadrupole coupling, as NMR sees it, is C_Q = eQV_zz/h, where V_zz is the largest principal value in size of the electric field gradient at the nucleus, with the atoms at rest and no spin. η is that tensor's asymmetry, from 0 to 1, and near 1 the sign of C_Q means little. Q is 2.85783 for ²H, −25.58 for ¹⁷O, 772 for ¹¹⁵In, 107 for ⁷¹Ga and 122 for ⁶⁷Zn, in mb (Pyykkö, Mol. Phys. 116, 1328, 2018), the last good to 8%. The cores are frozen, so their polarisation is left out. The atoms described are any H, any hydroxyl's O, the nearest metal to any H on metal and, where electrons are trapped, the nearby metal or pair of metals whose spheres gain most s electrons in r²SCAN. Beside an H, those must also match the metals that hold the electrons in our DFT code. If that leaves no O or no metal, the most changed one is added, which is that within 4 Å whose 1s level the defect moves most, up or down. In, Ga and Zn count as bonded to O within 2.65, 2.35 and 2.5 Å, and to H within 2.45, 2.2 and 2.25, and H to O within 1.3.", "film's_making": "The film is modelled by 8 cubic, periodic and stoichiometric cells of 174 atoms, with no surface and no hydrogen of their own. A learned potential cooled each from a melt, at 10 K/ps from 1,900 to 700 K, at no pressure. r²SCAN relaxed the cells to zero pressure, though a cube keeps a shear stress of about 1 GPa, and aged them: it put a vacancy (neutral, and +2) or a proton at each O, or a hydride beside each metal atom, relaxed, undid that and relaxed again, and kept any form that was over 0.04 eV lower with no O–O or metal–metal bond. A wider search can still find lower ones. A sputtered or ALD film isn't made so, and its structure may differ.", "known_errors": "Against PySCF's r²SCAN with all electrons in 11 small molecules, the gradients at In, Ga and Zn were on average 10 to 12% too small with the usual potentials, and 2 to 4% with semicore ones, which free the next s and p shells. With either they were about 4% too small at O, and 3% too large at H. In four cells of amorphous InGaZnO₄, semicore potentials raised In's by 10%, Ga's by 9% and Zn's by 4%. No value here is corrected for that. In five defects' cells with the usual potentials, a cutoff of 600 eV or four k-points moved an element's in r²SCAN by under 1% on average. No larger cell was tried, and no second code has repeated a film.", "lab_check": "Against seven measured couplings of Zn, Ga and O in crystalline oxides and hydroxides, r²SCAN's median miss was 20%, which misses our bar of 15%, LAK's 20% and HSE06's 18%. r²SCAN's were 20 to 26% too small at three Ga, 43% at the one Zn, and up to 17% too large at three O. With semicore potentials, which we tried afterwards, its median miss was 18%. We found none at In or H, or in a film.", "series": "Quadrupole couplings: added H atoms in amorphous In–Ga–Zn oxide (In:Ga:Zn = 3:2:1)", "cell": {"name": "cell 3, site 141", "atoms_with_no_defect": "In36 Ga24 Zn12 O102", "side_Å": 12.99, "film's_density_g/cm³": 6.15}, "charge": "−1", "hydrogen_is": "H on metal", "atoms_within_4_Å_of_the_defect_or_described_below,_by_their_numbers_in_this_cell,_xyz_in_Å": "H 174: 0.00 0.00 0.00; In 28: -1.68 0.73 -0.09; In 16: 1.65 -0.88 0.31; O 96: 2.00 1.01 -0.85; O 131: -1.50 -0.47 1.86; O 164: -0.73 -0.27 -2.31; O 166: 1.33 -0.33 2.43; Zn 67: -0.51 -2.22 -2.00; O 141: 1.42 -2.22 -1.73; In 23: -1.01 -2.48 1.67; Ga 56: -0.31 0.17 3.15; O 160: 1.09 -2.86 0.93; O 86: -1.60 -2.78 -0.43; Ga 43: 1.54 2.79 -0.73; In 11: 1.00 0.54 -3.11; O 153: -2.10 2.20 1.35; O 87: -3.32 -0.19 -1.00; O 134: -1.95 2.54 -1.41; O 98: 0.32 3.52 0.41; O 145: 0.74 2.67 -2.45; Zn 68: -0.28 3.07 2.15; O 149: 3.73 -0.89 -0.23", "about_this_form": ["This form came from a search for H on metal, which usually isn't the lowest at this charge: in r²SCAN a hydroxyl beside a metal–metal bond is often lower.", "The film doesn't go back once this defect is undone, so its changes include a lasting rearrangement."], "nuclei": [{"nucleus": "²H of atom 174", "is": "an H on metal", "neighbours_(and_how_many_O_each_metal_has)": "In at 1.83 Å (5 O), In at 1.90 Å (5 O); nearest O at 2.40 and 2.44 Å", "C_Q_MHz": {"r²SCAN": 0.083, "LAK": 0.085, "HSE06": 0.085}, "η": {"r²SCAN": 0.03, "LAK": 0.02, "HSE06": 0.03}}, {"nucleus": "¹⁷O of atom 164", "is": "the most changed O within 4 Å", "neighbours_(and_how_many_O_each_metal_has)": "Zn at 1.99 Å (4 O), In at 2.07 Å (6 O), In at 2.11 Å (6 O), In at 2.61 Å (5 O)", "from_the_defect_Å": 2.44, "in_the_perfect_film": "Zn at 2.04 Å (4 O), In at 2.09 Å (6 O), In at 2.18 Å (6 O), In at 2.30 Å (5 O)", "moved_from_there_Å": 0.15, "in_the_perfect_film_in_r²SCAN": {"C_Q_MHz": -2.29, "η": 0.59}, "C_Q_MHz": {"r²SCAN": -3.58, "LAK": -3.39, "HSE06": -3.77}, "η": {"r²SCAN": 0.79, "LAK": 0.82, "HSE06": 0.75}}, {"nucleus": "¹¹⁵In of atom 28", "is": "the nearest metal to an H on metal", "neighbours": "O at 2.08, 2.10, 2.26, 2.30 and 2.61 Å; H at 1.83 Å; nearest metal In at 3.44 Å", "from_the_defect_Å": 1.83, "in_the_perfect_film": "O at 2.07, 2.10, 2.13, 2.14 and 2.30 Å; nearest metal In at 3.27 Å", "moved_from_there_Å": 0.24, "in_the_perfect_film_in_r²SCAN": {"C_Q_MHz": 247, "η": 0.39}, "C_Q_MHz": {"r²SCAN": 199, "LAK": 197, "HSE06": 207}, "η": {"r²SCAN": 0.44, "LAK": 0.45, "HSE06": 0.42}}], "other_atoms_within_4_Å": {"columns": "the atom (and its neighbours), its distance from the defect in Å, C_Q in MHz in the perfect film in r²SCAN, the same here in r²SCAN, LAK and HSE06, and η here in r²SCAN", "rows": ["In 16 (5 O and 1 H, was 6 O) 1.90 -249 205 205 213 0.41", "O 96 (In2Ga2) 2.39 2.66 -2.51 -2.37 -2.61 0.88", "O 131 (In2Ga, was In3) 2.44 5.72 5.60 5.25 5.80 0.13", "O 166 (In2Ga) 2.79 5.04 4.71 4.40 4.88 0.79", "Zn 67 (4 O) 3.03 9.1 6.3 6.4 6.5 0.38", "O 141 (In2GaZn) 3.15 2.38 -2.15 -2.10 -2.20 0.87", "In 23 (6 O) 3.15 -170 147 145 155 0.73", "Ga 56 (4 O) 3.17 -28.8 -16.4 -16.3 -16.8 0.37", "O 160 (In3, was In4) 3.19 3.61 4.02 3.82 4.20 0.30", "O 86 (InGaZn2) 3.24 1.88 2.27 2.22 2.35 0.39", "Ga 43 (4 O) 3.27 21.8 21.3 21.3 22.0 0.23", "In 11 (6 O) 3.31 255 -299 -298 -316 0.91", "O 153 (In2Zn2) 3.32 2.96 -2.53 -2.35 -2.72 0.84", "O 87 (In2Zn2) 3.47 -2.59 -3.05 -2.81 -3.23 0.47", "O 134 (In2Ga2) 3.50 4.92 4.99 4.80 5.08 0.28", "O 98 (GaZn2) 3.56 4.36 4.48 4.26 4.60 0.82", "O 145 (In2Ga2) 3.70 2.50 2.52 2.34 2.66 0.95", "Zn 68 (4 O) 3.76 44.4 43.4 44.1 43.6 0.49", "O 149 (In2Ga) 3.84 3.20 2.74 2.58 2.85 0.80"]}, "run_times": ["r²SCAN ground state, with core levels and field gradients, in VASP, 2 runs (174 to 175 atoms): 887 to 928 s each on 16 vCPUs (AMD EPYC).", "LAK ground state, with core levels and field gradients, in VASP (175 atoms): 717 s on 16 vCPUs (AMD EPYC).", "HSE06 ground state, with core levels and field gradients, in VASP (175 atoms): 4,688 s on 16 vCPUs (AMD EPYC)."]}